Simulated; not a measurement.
{"subject": "GaAs with Hf on 1.56% of the Ga sites (3.4×10²⁰ cm⁻³)", "series": ["Dopants on 1.56% of the Ga sites of GaAs (3.4×10²⁰ cm⁻³)", "Hf on Ga in GaAs"], "host": {"name": "GaAs", "space_group": "F-43m", "conventional_vectors_ang": {"a": [5.668, 0.0, 0.0], "b": [0.0, 5.668, 0.0], "c": [0.0, 0.0, 5.668]}, "about": "Its lattice was relaxed beforehand in our DFT code, with r²SCAN.", "conduction_edge_at": "Γ", "valence_edge_at": "Γ"}, "cell": {"about": "One neutral dopant in a periodic cell with the undoped lattice, so the dopants form an ordered array, all of them substitutional, with no pairs, clusters or compensating defects. It doesn't show whether so much can be dissolved, or how much of it would be active in a real sample. In particular, one neutral dopant can't form a negative DX centre by taking another's electron.", "formula": "Ga63As64Hf", "nearest_dopants_apart_ang": 16.0, "vectors_ang": [[0.0, 11.336, 11.336], [11.336, 0.0, 11.336], [11.336, 11.336, 0.0]]}, "structure": {"method": "r²SCAN in VASP 6.6.1 (our patched build), on a k-mesh of 3×3×3, through Γ, with our own optimiser. PBEsol first relaxed 6 starts with no symmetry in a cell of 64 atoms: the dopant on its site, with its neighbours moved out or in, with a bond broken in either of two ways, and shaken. r²SCAN then relaxed the lowest few there, each with the symmetry that it nearly had, and the best once more with no symmetry and a bond stretched. The lowest, and up to three others that might be lower at this concentration, were then relaxed in this cell. A form with less symmetry is taken only if it's lower by about 0.03 eV. In r²SCAN, a dopant whose valence differs from the replaced atom's began with a moment, and unless one is given lost it, or was lower without it. A hybrid's own relaxation, which wasn't run, might trap a carrier that this leaves free.", "site": "Ga site, beside 4 As", "point_group": "-43m", "keeps_the_site's_symmetry": true, "dopant's_move_ang": 0.0, "bonds_ang": ["As 2.564", "As 2.564", "As 2.564", "As 2.564"], "moment_bohr_magnetons": 0.87, "the_replaced_atom's_bonds_ang": ["As 2.454", "As 2.454", "As 2.454", "As 2.454"], "atoms_near_the_dopant_ang": ["Hf 0.000 0.000 0.000", "As 1.480 -1.480 -1.480", "As -1.480 -1.480 1.480", "As 1.480 1.480 1.480", "As -1.480 1.480 -1.480", "Ga 2.864 2.864 -0.005", "Ga -2.864 -2.864 -0.005", "Ga 2.864 -0.005 2.864", "Ga 0.005 -2.864 2.864", "Ga -2.864 -0.005 -2.864", "Ga 0.005 2.864 -2.864", "Ga -0.005 2.864 2.864", "Ga -2.864 0.005 2.864", "Ga -2.864 2.864 0.005", "Ga -0.005 -2.864 -2.864", "Ga 2.864 0.005 -2.864", "Ga 2.864 -2.864 0.005"]}, "lattice_strain": {"no_result": "It's left out, as this cell's k-mesh is too coarse. "}, "bands": {"method": "Each method is a self-consistent run in VASP 6.6.1 (our patched build) on the structure above, with a Gaussian smearing of 0.08 eV and no spin–orbit coupling. Our own script unfolds its orbitals by projecting them on the host's Bloch states. A doped cell's band edge is where most of the weight of the host's edge state has gone, so the dopant's own states may lie in the gap beyond it. Where the dopant splits degenerate states, an edge or valley is the mean of those that fold onto one k-point of the cell. Changes are from the same cell with no dopant, and an edge's own shift is against the mean potential at the cores of the host's atoms beyond the dopant's neighbours. A share on an atom is that of the weight within all the atoms' spheres. Carriers count as free where over half of their orbital (or 35%, if that gives a whole number of them) lies on the host's few states nearest the edge, or nearly all on its nearest dozen, and the edge itself holds some. Two filled orbitals that share one such state evenly count as one. The plane waves reach 430 eV, with the PAW files As_GW, Ga_d_GW and Hf_pv. The undoped host's Fermi surface for that many carriers comes from fine k-meshes of its primitive cell, in the same method, at 0 K, and gives the rigid bands' values. The unfolded band's shift and slope at 4 pairs of k-points then give the values with the dopant, and those with the same carriers in a uniform background in its place. Those points lie away from the array's Bragg planes, on HSE06's surface for the nearest of 0.5, 1, 2 or 3 carriers in the cell. An ordered array also slows an orbital just by mixing in the host's states that it folds nearby, as a random alloy wouldn't. So the slope is divided by that which the same mixture of up to 14 of the nearest would have in the rigid bands. The Fermi level and the edges keep the array's repulsion between those states, except among nearly level ones, whose mean is taken. The optical mass is ne²/ε₀ωp², with ωp unscreened, so a measured plasma edge lies lower by about √ε∞. It has no enhancement by phonons. None of these functionals has the carriers' dynamical screening, which narrows a real doped crystal's gap, and only the hybrid has part of their exchange. The absorption edge is the lowest vertical transition that the carriers don't block, whether or not it's allowed, with no excitons or band tails. The band that holds no carriers is taken to shift as its edge does. The array folds host states near the conduction edge onto each other, and the dopant's self-consistent potential mixes them. The scattering potential is the root-mean-square matrix element between those that first become nearly level, about 0.43 eV from the edge and 0.96 Å⁻¹ apart, times the cell's volume. Where a second band is nearly level at the same wavevector, the mean includes the element with it too, which may be zero by symmetry. In the Born approximation the rate of scattering between them goes as its square. It isn't a mobility, and says nothing of scattering between other states. It's left out where the dopant mixes them strongly with further levels. Levels are from the doped cell's valence edge, and their ranges are over the k-points that were run. The dopant's own are the states with over a quarter of their weight on it, within the energies that were looked at.", "known_error": "The masses missed our check against measured plasma energies: for 10 pairs of host and dopant, HSE06's median error was 32%, and the meta-GGAs' 19 to 34%. In HSE06, Mo in In₂O₃ got no mass, and counts as a miss. P in Ge was within 1%, Sn in In₂O₃ about 10% too light, C in GaAs 45% too heavy, and Nb in SrTiO₃ 65% too light. Two labs' masses for Al in ZnO themselves differ by a factor of 1.8. The rise of the absorption edge, or of the Fermi level over the valence edge, missed our check: for 10 donors in oxides and GaN, HSE06's was always above the measured one, by a median of 0.24 eV, or 82%, and the meta-GGAs' by 0.23 to 0.29 eV. It had the right order in 39 of the 41 pairs of one lab's samples that differ by over 0.05 eV. The gap's narrowing by carriers missed our check: for Si in β-Ga₂O₃ and Zn in GaAs, HSE06 gave only about 12% of that inferred from measurements, and the meta-GGAs about 5%. Which of a dopant's carriers are bound, and its own levels, weren't checked against measurements, and one dopant in a cell can't be a mixture of charge states. Mo on 6.25% of In₂O₃'s In sites has no free electrons here in HSE06, though measured Mo-doped films have 2 to 5×10²⁰ cm⁻³. In our tests on F in ZnO and Al in Si, a cutoff of 620 eV with finer grids moved the meta-GGAs' change of gap, Fermi level and mass by at most 1%. For Al in 54 atoms of Si, a finer k-mesh moved HSE06's by 3%, 1% and under 1%. The array's shape matters. For 147 dopants in two shapes of cell, scaled to one concentration, r²SCAN's change of gap differed by a median of 0.012 eV (28% of it), and for one in ten by over 0.04 eV, or more than its own size. Between two shapes of cell, for 120 donors and acceptors in r²SCAN, the dopant's effect on the Fermi level differed by a median of 0.006 eV (2% of its depth), and for one in ten by over 0.04 eV (9%). Its effect on the mass differed by under 4% of the mass for nine in ten. ", "r²SCAN, a meta-GGA": {"k_mesh": "3×3×3, through Γ", "spin": "It was started with a moment, and the array's moments are all parallel. An edge's level is the two spins' mean.", "outcome": "States that aren't host-like lie at the Fermi level and pin it, so each dopant gives about 0.05 free electrons to the host's conduction band, or 1.7×10¹⁹ cm⁻³. That is our estimate of what the band holds once it has one Fermi level with those states, whose own levels are held fixed. The run's coarse k-mesh counts 0.14. It's more sensitive still to the dopant's bonds, which are r²SCAN's in every method. ", "moment_bohr_magnetons": {"cell": 0.87, "in_the_dopant's_sphere": 0.38, "in_its_neighbours'": -0.03}, "gap_change_eV": 0.073, "conduction_edge": {"shift_eV": 0.021, "weight_kept_percent": 97, "on_the_dopant_percent": 0.1, "minority_spin_over_majority_eV": 0.004}, "valence_edge": {"shift_eV": -0.051, "weight_kept_percent": 96, "on_the_dopant_percent": 1.2, "minority_spin_over_majority_eV": 0.004}, "next_valleys": [{"band": "conduction", "at": "L", "from_the_edge_when_undoped_eV": 0.41, "change_eV": -0.014}], "free_electrons": {"with_the_dopant": {"fermi_level_above_the_conduction_edge_eV": 0.322, "fermi_level_above_the_valence_edge_eV": 1.32, "absorption_edge's_rise_eV": 0.403}, "undoped_with_rigid_bands": {"fermi_level_above_the_conduction_edge_eV": 0.337, "absorption_edge's_rise_eV": 0.347, "optical_mass_in_electron_masses": 0.0985, "unscreened_plasma_energy_eV": 0.49, "states_at_the_fermi_level_per_eV_cm3": 1e+20}, "rigid_bands'_change_with_spin_orbit_coupling": {"fermi_level's_depth_eV": 0.004, "optical_mass_percent": 0}}, "conduction_band_at_the_level_that_0.5_electrons_for_each_dopant_would_reach": {"slope_over_the_undoped_band's": 0.96, "at_each_pair_of_k_points": [0.95, 0.95, 0.94, 0.99], "with_only_the_seven_nearest_put_down_to_the_array": 0.96, "with_the_array's_own_slowing": 0.9, "weight_kept_percent": 94, "on_the_dopant_percent": 2.7, "mostly_in_its_shell": "d", "on_the_replaced_atom_when_undoped_percent": 0.9}, "dopant's_own_levels": [{"shell": "d", "lies": "in the conduction band", "spin": "majority", "mean_eV": 1.36, "range_eV": [1.22, 1.47], "filled_percent": 41, "on_the_dopant_percent": 60}, {"shell": "d", "lies": "in the conduction band", "spin": "minority", "mean_eV": 1.76, "range_eV": [1.59, 1.91], "filled_percent": 0, "on_the_dopant_percent": 45}], "energies_looked_at_eV": [-1.2, 3.1], "notes": ["The sampled k-points lie too far beyond this Fermi surface to give a mass with the dopant."]}, "TASK, a meta-GGA made for band gaps": {"k_mesh": "3×3×3, through Γ", "spin": "It was started with a moment, and the array's moments are all parallel. An edge's level is the two spins' mean.", "outcome": "It gives no free carriers to the host's bands. The Fermi level lies in a partly filled band of the dopant's own making.", "moment_bohr_magnetons": {"cell": 0.98, "in_the_dopant's_sphere": 0.56, "in_its_neighbours'": -0.09}, "gap_change_eV": 0.067, "conduction_edge": {"shift_eV": 0.019, "weight_kept_percent": 96, "on_the_dopant_percent": 0.0, "minority_spin_over_majority_eV": 0.006}, "valence_edge": {"shift_eV": -0.047, "weight_kept_percent": 97, "on_the_dopant_percent": 1.1, "minority_spin_over_majority_eV": 0.006}, "next_valleys": [{"band": "conduction", "at": "L", "from_the_edge_when_undoped_eV": 0.338, "change_eV": -0.014}], "conduction_band_at_the_level_that_one_electron_for_each_dopant_would_reach": {"slope_over_the_undoped_band's": 0.95, "at_each_pair_of_k_points": [0.94, 0.95, 0.95, 0.95], "with_only_the_seven_nearest_put_down_to_the_array": 0.94, "with_the_array's_own_slowing": 0.92, "weight_kept_percent": 94, "on_the_dopant_percent": 3.0, "mostly_in_its_shell": "d", "on_the_replaced_atom_when_undoped_percent": 1.0}, "scattering_potential_for_electrons_eV_ang3": 57.0, "impurity_bands_in_the_gap": [{"spin": "majority", "mean_eV": 1.55, "range_eV": [1.47, 1.57], "filled_percent": 70, "on_the_dopant_percent": 63, "on_its_neighbours_percent": 4, "can_hold_electrons": 1}], "dopant's_own_levels": [{"shell": "d", "lies": "in the gap", "spin": "majority", "mean_eV": 1.59, "range_eV": [1.47, 1.69], "filled_percent": 48, "on_the_dopant_percent": 64}, {"shell": "d", "lies": "in the conduction band", "spin": "minority", "mean_eV": 2.48, "range_eV": [2.27, 2.64], "filled_percent": 0, "on_the_dopant_percent": 38}], "energies_looked_at_eV": [-1.2, 3.6]}, "LAK, a meta-GGA made for gaps and bonding": {"k_mesh": "3×3×3, through Γ", "spin": "It was started with a moment, and the array's moments are all parallel. An edge's level is the two spins' mean.", "outcome": "It gives no free carriers to the host's bands. The Fermi level lies in a partly filled band of the dopant's own making.", "moment_bohr_magnetons": {"cell": 0.95, "in_the_dopant's_sphere": 0.44, "in_its_neighbours'": -0.05}, "gap_change_eV": 0.066, "conduction_edge": {"shift_eV": 0.017, "weight_kept_percent": 95, "on_the_dopant_percent": 0.1, "minority_spin_over_majority_eV": 0.003}, "valence_edge": {"shift_eV": -0.049, "weight_kept_percent": 97, "on_the_dopant_percent": 1.2, "minority_spin_over_majority_eV": 0.003}, "next_valleys": [{"band": "conduction", "at": "L", "from_the_edge_when_undoped_eV": 0.271, "change_eV": -0.012}], "conduction_band_at_the_level_that_one_electron_for_each_dopant_would_reach": {"slope_over_the_undoped_band's": 0.89, "at_each_pair_of_k_points": [0.89, 0.89, 0.89], "with_only_the_seven_nearest_put_down_to_the_array": 0.88, "with_the_array's_own_slowing": 0.83, "weight_kept_percent": 88, "on_the_dopant_percent": 6.6, "mostly_in_its_shell": "d", "on_the_replaced_atom_when_undoped_percent": 0.9}, "dopant's_own_levels": [{"shell": "d", "lies": "in the conduction band", "spin": "majority", "mean_eV": 1.51, "range_eV": [1.38, 1.61], "filled_percent": 47, "on_the_dopant_percent": 63}, {"shell": "d", "lies": "in the conduction band", "spin": "minority", "mean_eV": 2.09, "range_eV": [1.91, 2.24], "filled_percent": 0, "on_the_dopant_percent": 41}], "energies_looked_at_eV": [-1.2, 3.4]}, "no_result": {"HSE06": "It wasn't run in this cell."}, "agreement": "The methods disagree on the number of free carriers. At the undoped lattice the gap widens in r²SCAN, TASK and LAK."}, "run_times": ["PBEsol relaxation of a doped cell in VASP, 6 runs (64 atoms): 263 to 529 s each on 16 vCPUs (AMD EPYC, Intel Xeon).", "r²SCAN relaxation of a doped cell in VASP, 5 runs (64 to 128 atoms): 1,319 to 14,547 s each on 32 vCPUs (AMD EPYC, Intel Xeon).", "r²SCAN bands of the doped cell in VASP (128 atoms): 7,089 s on 32 vCPUs (AMD EPYC).", "r²SCAN bands of the undoped cell in VASP (128 atoms): 3,987 s on 32 vCPUs (AMD EPYC).", "TASK bands of the doped cell in VASP (128 atoms): 8,761 s on 32 vCPUs (AMD EPYC).", "TASK bands of the undoped cell in VASP (128 atoms): 2,604 s on 32 vCPUs (AMD EPYC).", "LAK bands of the doped cell in VASP (128 atoms): 6,652 s on 32 vCPUs (AMD EPYC).", "LAK bands of the undoped cell in VASP (128 atoms): 3,151 s on 32 vCPUs (AMD EPYC).", "r²SCAN stress of the doped cell in VASP (128 atoms): 8,089 s on 32 vCPUs (AMD EPYC).", "r²SCAN stress of the undoped cell in VASP (128 atoms): 3,345 s on 32 vCPUs (AMD EPYC)."]}